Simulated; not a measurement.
{"conductor": "RhAl (CsCl type)", "grain_boundary": "asymmetric 61.9° boundary (1 -5 5)/(-7 -1 1) (Σ17)", "series": ["Asymmetric high-angle grain boundaries in RhAl (CsCl type)", "The asymmetric 61.9° boundary (1 -5 5)/(-7 -1 1) (Σ17) in cubic conductors"], "method_of_the_energies": "Plane-wave PAW DFT in our DFT code, at 0 K, without vibrations or spin–orbit coupling. The periodic cell has 300 atoms, and two boundaries about 16 Å apart, which an inversion makes alike. r²SCAN relaxed its atoms (to 0.015 eV/Å, on a coarser mesh, and without the program's test for saddles) and its third vector. The energies are single points on a mesh of 16 k-points in the whole zone, in a single layer along the normal, with a Gaussian smearing of 0.15 eV extrapolated to none, and with the search for lower electronic states on. Those in PBEsol and RPBE are on r²SCAN's structures, scaled evenly to each method's own bulk volume. The plane waves fade out smoothly around 450 eV in r²SCAN, 450 eV in PBEsol and 450 eV in RPBE. The boundary's energy is the excess over the perfect crystal, on the same k-points in the plane, so that much of their error cancels.", "method_of_the_resistance": "Landauer transmission at zero bias between two semi-infinite perfect crystals, from plane-wave PAW DFT in our DFT code, in r²SCAN, PBEsol and LAK (the meta-GGA of Lebeda, Aschebrock and Kümmel), all on one structure. The junction's potential comes from a slab of 440 atoms, with about 15 Å or more of each crystal, k-points that span 38 Å or more, a Gaussian smearing of 0.1 eV and no search for lower electronic states. Each crystal's potential comes from a bulk run of its own. The plane waves fade out smoothly around 450 eV in r²SCAN, 360 eV in PBEsol and 570 eV in LAK. The conductance per area, G, is averaged over the electrons' energies at 300 K, with the atoms at rest, and is summed over 38 inequivalent k-points in r²SCAN, on a fixed mesh of 12×6. With G₁ and G₂ the perfect crystals' ballistic conductances, the specific resistance is 1/G − (1/G₁ + 1/G₂)/2, a formula that takes the arriving electrons' directions to be randomised. 1 fΩ m² is 10⁻¹⁵ Ω m². The junction is one boundary of the periodic cell, cut midway to the next on each side, and not relaxed again. The program's second, refined self-consistent run was left out.", "structure_found_by": "Learned potentials only proposed the structures. 4 independent searches, and one more from their best, made 15,375 trials on the learned NEP89 and PET-MAD-XS, many with annealing, that varied the grains' slide and the boundary's number of atoms, and exchanged unlike atoms, at the crystal's own composition. The learned PET-MAD ranked the best, and another learned potential annealed the lowest again. r²SCAN relaxed 18 candidates, and this is the lowest that ended soundly, as the relaxation's mesh ranked them. No larger repeat was tried, and the search kept the boundary to a layer about 10 Å thick.", "tests": "These tests began from our usual meshes, which have a single layer of k-points along the normal. We tested one randomly drawn high-angle boundary in each of nine conductors, in r²SCAN. Grains about 1.7 times as thick changed the energy by at most 3%. Outside MoSi2, they changed the resistance by 4% in Cu and by under 2% in the rest. In six, 18 Å of each crystal in place of 11, and a finer sum over k-points, each changed the resistance by under 1%. MoSi2's changed by 7% with a longer slab and by 2% with a finer sum. Searches twice as long, from other seeds, changed the energy by at most 1.9% for eight boundaries in elemental metals and eight in compounds, but two of their resistances by 5 and 9%. For one boundary each in CoAl, RhAl, IrAl, NiSi and NiSi2, 22 Å of each crystal in place of 15 changed the resistance by at most 0.4%, though a crystal's potential had strayed by up to 0.5 eV. On 15 ordered grain boundaries in 11 conductors, 25 Å of each crystal in the slab changed the resistance by at most 0.5%. As a second code, SIESTA with TBtrans repeated 21 of our smaller general boundaries and faults in PBEsol, on the same structures and by the same formula. Of those, 9 had guests, and all were drawn at random. Our DFT code's whole resistance differed from SIESTA's by a median 0.9%, and by at most 19%.", "lab_check": "We found no usable measurement of the resistance of a boundary or fault in such a compound. On elemental metals' clean boundaries this method missed its lab check, as in earlier studies, since real polycrystals resisted up to several times as much. These energies haven't been compared with measurements.", "geometry": {"chosen": "At random, from the boundaries with unlike planes on the two sides that fit a small periodic cell, are turned by over 15° and lie over 10° from a symmetric one, leaving out those near Σ3 to Σ11. It stands for a general boundary, but isn't a draw from a real film's.", "lower grain": {"plane": "(1 -5 5)", "along_x": "[0 -1 -1]"}, "upper grain": {"plane": "(-7 -1 1)", "along_x": "[0 -1 -1]"}, "disorientation_deg": 61.9, "that_smallest_equivalent_rotation's_axis_from_the_boundary's_normal_deg": 37, "sigma": 17, "largest_strain_of_either_grain_in_the_plane_percent": 0.0, "r²SCAN_lattice_constants_A": [2.979, 2.979, 2.979]}, "doubts": ["Some of these results are doubtful; see the notes after them."], "energy_J_m2": {"r²SCAN": 1.76, "PBEsol": 1.76, "RPBE": 1.51}, "resistance": {"r²SCAN": {"specific_resistance_fOhm_m2": 6.18, "conductance_per_fOhm_m2": 0.1183, "perfect_crystal's_ballistic_conductance_per_fOhm_m2": {"lower grain": 0.416, "upper grain": 0.464}, "percent_of_channels_reflected": {"lower grain": 71.6, "upper grain": 74.5}, "percent_that_must_reflect_for_want_of_a_channel_at_the_same_wavevector_of_this_cell": {"lower grain": 5.0, "upper grain": 14.0}, "change_in_the_resistance_on_every_other_k_point_percent": -0.4}, "PBEsol": {"specific_resistance_fOhm_m2": 5.82, "conductance_per_fOhm_m2": 0.1241, "perfect_crystal's_ballistic_conductance_per_fOhm_m2": {"lower grain": 0.425, "upper grain": 0.474}, "percent_of_channels_reflected": {"lower grain": 70.8, "upper grain": 73.8}, "percent_that_must_reflect_for_want_of_a_channel_at_the_same_wavevector_of_this_cell": {"lower grain": 5.0, "upper grain": 15.0}, "change_in_the_resistance_on_every_other_k_point_percent": -1.2}, "LAK": {"specific_resistance_fOhm_m2": 6.8, "conductance_per_fOhm_m2": 0.1092, "perfect_crystal's_ballistic_conductance_per_fOhm_m2": {"lower grain": 0.404, "upper grain": 0.445}, "percent_of_channels_reflected": {"lower grain": 73.0, "upper grain": 75.5}, "percent_that_must_reflect_for_want_of_a_channel_at_the_same_wavevector_of_this_cell": {"lower grain": 5.0, "upper grain": 14.0}, "change_in_the_resistance_on_every_other_k_point_percent": 1.4}}, "its_range_across_methods_as_percent_of_their_mean": 15.5, "resistivity_that_one_such_boundary_across_a_line_every_10_nm_would_add_uOhm_cm": {"r²SCAN": 61.8, "PBEsol": 58.2, "LAK": 68.0}, "resistance_over_that_of_a_wall_that_scatters_every_electron_at_random": {"r²SCAN": 2.7, "PBEsol": 2.6, "LAK": 2.9}, "copper_by_the_same_methods": {"of": "the same boundary", "specific_resistance_fOhm_m2": {"r²SCAN": 0.145, "PBEsol": 0.145, "LAK": 0.148}, "this_one's_over_that": {"r²SCAN": 43, "PBEsol": 40, "LAK": 46}}, "another_form_of_this_boundary": {"about": "In r²SCAN, the highest form on which one of the searches ended, as the relaxation's mesh ranked them.", "energy_J_m2": 1.8, "specific_resistance_fOhm_m2": 4.46}, "the_boundary": {"about": "In r²SCAN, against the perfect crystal with as many atoms. An atom is disturbed if its dozen or so nearest neighbours lie, as a root mean square, over 0.26 Å from their places on either side, where one of the wrong element counts as missing.", "repeat's_area_A2": 126.7, "excess_volume_A3_per_A2": 0.47, "disturbed_atoms_per_nm2": 37.9, "thickness_of_their_layer_A": 6.3, "change_in_pairs_within_2.78_A_per_nm2": {"Al–Al": 9.5, "Al–Rh": -36.3, "Rh–Rh": 1.6}, "shortest_distances_A": {"Al–Al": {"here": 2.69, "in_the_bulk": 2.98}, "Al–Rh": {"here": 2.38, "in_the_bulk": 2.58}, "Rh–Rh": {"here": 2.55, "in_the_bulk": 2.98}}, "roomiest_hole's_distance_to_its_atoms_A": {"here": 2.06, "in_the_bulk": 1.67}}, "structure": {"repeat_in_the_plane_A": [[8.4246, 0.0, 0.0], [2.1061, 15.0409, 0.0]], "lower_crystal": {"fills_the_heights_below_A": -0.104, "vectors_A": [[-4.2123, 0.0, 0.0], [-2.1061, -15.0409, 0.0], [0.0, 2.9492, 0.4171]], "atoms_A": [["Rh", 3.159, 7.52, 0.0], ["Al", 1.053, 8.995, 0.209]]}, "atoms_between_A": [["Rh", 3.159, 7.52, 0.0], ["Rh", 7.372, 7.52, 0.0], ["Al", 9.478, 8.986, 0.239], ["Al", 5.265, 8.986, 0.239], ["Rh", 7.371, 10.456, 0.487], ["Rh", 3.159, 10.456, 0.487], ["Al", 5.265, 11.938, 0.69], ["Al", 9.478, 11.938, 0.69], ["Rh", 3.159, 13.418, 0.872], ["Rh", 7.372, 13.418, 0.872], ["Al", 9.478, 14.891, 1.057], ["Al", 5.265, 14.891, 1.057], ["Rh", 1.053, 1.322, 1.205], ["Rh", 5.265, 1.322, 1.205], ["Al", 3.159, 2.8, 1.391], ["Al", 7.372, 2.8, 1.391], ["Rh", 1.053, 4.287, 1.57], ["Rh", 5.265, 4.287, 1.57], ["Al", 7.372, 5.768, 1.842], ["Al", 3.159, 5.768, 1.842], ["Rh", 1.053, 7.239, 2.086], ["Rh", 5.266, 7.239, 2.086], ["Al", 3.159, 8.697, 2.372], ["Al", 7.372, 8.697, 2.372], ["Rh", 9.478, 10.148, 2.564], ["Rh", 5.265, 10.148, 2.564], ["Al", 7.372, 11.629, 2.778], ["Al", 3.159, 11.629, 2.778], ["Rh", 5.265, 13.12, 2.942], ["Rh", 9.478, 13.12, 2.942], ["Al", 3.159, 14.606, 3.18], ["Al", 7.371, 14.606, 3.18], ["Rh", 7.372, 1.038, 3.296], ["Rh", 3.159, 1.038, 3.296], ["Al", 5.265, 2.497, 3.459], ["Al", 1.053, 2.497, 3.459], ["Rh", 7.372, 3.993, 3.59], ["Rh", 3.159, 3.994, 3.59], ["Al", 1.053, 5.469, 3.886], ["Al", 5.266, 5.469, 3.886], ["Rh", 7.372, 6.92, 4.181], ["Rh", 3.159, 6.92, 4.181], ["Al", 5.266, 8.377, 4.526], ["Al", 9.478, 8.377, 4.526], ["Rh", 7.372, 9.85, 4.703], ["Rh", 3.159, 9.85, 4.703], ["Al", 5.265, 11.291, 4.83], ["Al", 9.477, 11.291, 4.83], ["Rh", 7.371, 12.825, 4.991], ["Rh", 3.159, 12.825, 4.991], ["Al", 9.478, 14.374, 5.273], ["Al", 5.265, 14.374, 5.273], ["Rh", 5.265, 0.784, 5.396], ["Rh", 1.053, 0.784, 5.396], ["Rh", 5.266, 3.707, 5.561], ["Rh", 1.054, 3.707, 5.561], ["Al", 3.16, 2.307, 5.62], ["Al", 7.372, 2.307, 5.62], ["Al", 3.159, 5.049, 5.989], ["Al", 7.372, 5.049, 5.989], ["Rh", 5.265, 6.528, 6.25], ["Rh", 1.053, 6.528, 6.25], ["Al", 7.371, 7.999, 6.64], ["Al", 3.158, 7.999, 6.64], ["Rh", 9.477, 9.509, 6.831], ["Rh", 5.265, 9.509, 6.831], ["Rh", 5.265, 12.465, 6.953], ["Rh", 9.477, 12.465, 6.953], ["Al", 3.158, 14.004, 7.211], ["Al", 7.37, 14.005, 7.211], ["Al", 3.159, 11.053, 7.262], ["Al", 7.371, 11.054, 7.265], ["Rh", 7.369, 0.798, 7.557], ["Rh", 3.157, 0.798, 7.557], ["Rh", 1.048, 3.195, 8.056], ["Rh", 5.26, 3.196, 8.056], ["Rh", 3.154, 5.617, 8.382], ["Rh", 7.366, 5.615, 8.382], ["Al", 1.051, 7.528, 8.481], ["Al", 5.264, 7.528, 8.481], ["Al", 5.263, 13.817, 8.908], ["Al", 9.476, 13.817, 8.908], ["Al", 5.263, 0.959, 9.038], ["Al", 1.051, 0.959, 9.038], ["Rh", 7.369, 9.214, 9.067], ["Rh", 3.157, 9.214, 9.067], ["Al", 7.367, 2.975, 9.297], ["Al", 3.155, 2.975, 9.297], ["Rh", 5.263, 11.462, 9.601], ["Rh", 9.475, 11.462, 9.601], ["Al", 1.049, 4.989, 9.739], ["Al", 5.261, 4.989, 9.739], ["Rh", 3.157, 13.592, 10.132], ["Rh", 7.369, 13.592, 10.132], ["Al", 7.369, 7.069, 10.327], ["Al", 3.157, 7.069, 10.327], ["Rh", 7.369, 0.615, 10.537], ["Rh", 3.157, 0.614, 10.537], ["Al", 5.263, 9.167, 10.612], ["Al", 9.475, 9.167, 10.612], ["Al", 3.157, 11.144, 10.922], ["Al", 7.369, 11.144, 10.922], ["Rh", 1.05, 2.662, 10.942], ["Rh", 5.263, 2.662, 10.942], ["Rh", 7.369, 4.729, 11.284], ["Rh", 3.157, 4.729, 11.283], ["Al", 5.263, 13.189, 11.54], ["Al", 9.475, 13.189, 11.54], ["Rh", 1.051, 6.774, 11.723], ["Rh", 5.263, 6.774, 11.724], ["Al", 5.263, 0.283, 11.948], ["Al", 1.051, 0.283, 11.948], ["Rh", 7.369, 8.826, 12.11], ["Rh", 3.157, 8.826, 12.111], ["Al", 7.369, 2.369, 12.353], ["Al", 3.157, 2.369, 12.353], ["Rh", 9.475, 10.865, 12.542], ["Rh", 5.263, 10.865, 12.542], ["Al", 5.263, 4.421, 12.748], ["Al", 1.05, 4.421, 12.748], ["Rh", 7.369, 12.928, 12.996], ["Rh", 3.157, 12.928, 12.996], ["Al", 3.157, 6.462, 13.179], ["Al", 7.369, 6.462, 13.179], ["Rh", 5.263, 15.015, 13.404], ["Rh", 9.475, 15.015, 13.404], ["Al", 5.263, 8.523, 13.576], ["Al", 9.475, 8.523, 13.576], ["Rh", 5.263, 2.045, 13.836], ["Rh", 1.051, 2.045, 13.836], ["Al", 7.369, 10.589, 13.99], ["Al", 3.157, 10.589, 13.991], ["Rh", 7.369, 4.108, 14.233], ["Rh", 3.157, 4.108, 14.233], ["Al", 5.263, 12.644, 14.432], ["Al", 9.475, 12.644, 14.432], ["Rh", 1.051, 6.164, 14.651], ["Rh", 5.263, 6.164, 14.651], ["Al", 7.369, 14.709, 14.85], ["Al", 3.156, 14.709, 14.85], ["Rh", 3.156, 8.228, 15.048], ["Rh", 7.369, 8.228, 15.048], ["Al", 3.156, 1.738, 15.279], ["Al", 7.369, 1.738, 15.279], ["Rh", 5.263, 10.286, 15.468], ["Rh", 9.475, 10.286, 15.468], ["Al", 1.05, 3.805, 15.696], ["Al", 5.263, 3.805, 15.696], ["Rh", 3.156, 12.349, 15.904], ["Rh", 7.369, 12.349, 15.904], ["Al", 3.156, 5.864, 16.105], ["Al", 7.369, 5.864, 16.105]], "upper_crystal": {"fills_the_heights_above_A": 16.21, "vectors_A": [[-4.2123, 0.0, 0.0], [-2.1061, -15.0409, 0.0], [2.1061, 2.0644, 0.4171]], "atoms_A": [["Rh", 5.262, 5.569, 17.565], ["Al", 3.156, 5.864, 16.105]]}}, "notes_on_the_results": {"doubts": ["In r²SCAN another form, within 0.05 J/m² of this one, resists 28% less."]}, "run_times": ["r²SCAN relaxation of the bulk, in our DFT code (2 atoms): 7 s on 16 vCPUs (AMD EPYC).", "search for the boundary's low forms, on the learned potentials NEP89, PET-MAD-XS and PET-MAD, 5 runs: 7,270 to 7,326 s each on 32 vCPUs (AMD EPYC, Intel Xeon).", "anneals by molecular dynamics, and relaxations with a learned potential, and not DFT, 3 runs (300 to 320 atoms): 694 to 870 s each on one shared H100.", "r²SCAN relaxation of a form of the boundary, in our DFT code, 17 runs (300 to 320 atoms): 13 to 21 s each on one H100.", "r²SCAN single points of the grains' perfect crystals, in our DFT code (2 atoms): 13 s on one H100.", "relaxation in our DFT code, with no result as it stopped with an error: 3 s on one H100.", "r²SCAN relaxation of a form of the boundary, in our DFT code (316 atoms): 834 s on 16 vCPUs (Intel Xeon).", "r²SCAN single point of the bicrystal, in our DFT code, 2 runs (300 to 316 atoms): 1,587 to 2,203 s each on 32 vCPUs (AMD EPYC).", "r²SCAN single points of the grains' perfect crystals, in our DFT code (2 atoms): 51 s on 16 vCPUs (Intel Xeon 6975P-C).", "PBEsol relaxation of the bulk, in our DFT code (2 atoms): 8 s on one H200.", "PBEsol single point of the bicrystal, in our DFT code (300 atoms): 1,271 s on 32 vCPUs (AMD EPYC).", "PBEsol single points of the grains' perfect crystals, in our DFT code (2 atoms): 32 s on 16 vCPUs (Intel Xeon 6975P-C).", "RPBE relaxation of the bulk, in our DFT code (2 atoms): 7 s on one H200.", "RPBE single point of the bicrystal, in our DFT code (300 atoms): 1,715 s on 32 vCPUs (Intel Xeon).", "RPBE single points of the grains' perfect crystals, in our DFT code (2 atoms): 41 s on 16 vCPUs (Intel Xeon 6975P-C).", "r²SCAN transmission in our DFT code, 2 runs (440 to 448 atoms): 231 to 232 s each on one H100.", "PBEsol transmission in our DFT code (440 atoms): 213 s on one H100.", "LAK transmission in our DFT code (440 atoms): 548 s on one H100."]}